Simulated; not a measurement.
{"formula": "Ni2GeF8", "space_group": "C2/m", "property": "Bader charges", "method": {"name": "r²SCAN+U (U = 2.4 eV on Ni), with Bader's analysis of the density", "program": "our DFT code", "known_error": "In our tests on over 100 crystals, our DFT code's and VASP's mean charges of an element differed by 0.01 e in the median, and by about 0.3 e at most, in perchlorates, where our DFT code's match a calculation with all the electrons."}, "notes": ["A Bader charge is not an oxidation state: in a salt it's usually smaller, and in an alloy it also counts how the atoms share the space.", "Our own script averages the atoms' charges, and gives any maximum of the density on a bond between two like atoms of a non-metal or metalloid to those atoms.", "The remaining notes are on the crystal's structure and ground state.", "In our tests on five chlorides and bromides, the gap in r²SCAN with a U was up to 1.5 eV too narrow. We have tested no fluoride, whose gap may be several eV too narrow.", "r²SCAN+U can choose the wrong magnetic order, or give one to a crystal that really has none."], "structure": {"cell": {"a": 8.889, "b": 6.568, "c": 4.193, "beta": 89.7}, "sites": [["Ni", "4i", 0.3803, 0, 0.2429], ["Ge", "2a", 0, 0, 0], ["F", "4i", 0.1585, 0, 0.2634], ["F", "4i", 0.3976, 0, 0.7434], ["F", "8j", 0.0971, 0.1942, 0.7741]], "relaxed_in": "r²SCAN+U (U = 2.4 eV on Ni)", "starting_structure": "a calculated one from the Alexandria database"}, "values": {"mean_charges_e": {"Ni": 1.53, "Ge": 2.83, "F": -0.74}, "mean_basin_volumes_Å3": {"Ni": 9.0, "Ge": 5.4, "F": 12.4}}, "ground_state": {"method": "r²SCAN+U", "program": "our DFT code", "energy_above_hull_meV_per_atom": 74, "magnetic_order": "antiferromagnetic"}, "run_times": {"this_property": ["Our DFT code, r²SCAN+U single point with Bader charges (22 atoms, 192 k-points, spin-polarised): 50 s on 16 vCPUs (AMD EPYC)."]}}